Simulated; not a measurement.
{"formula": "Ba6Ga5N", "space_group": "R-3c", "property": "surface energy and work function", "of": {"face": "(0 0 0 1)", "termination": "half a plane of N, with Ga at 1.33 Å beneath it as cut"}, "method": {"name": "r²SCAN on a slab", "program": "dft", "known_error": "In our r²SCAN tests, work functions were 0.2 eV too low on average and up to 0.7 (37 faces of 16 crystals), and five elements' mean surface energies within 21% of measurement; compounds' are untested."}, "notes": ["The surface stress is rough: in our test on one face of a metal, it went from 0.8 to 1.9 N/m with the mesh and the thickness.", "The cut leaves half of one plane on each side, and a face that ends in a whole plane can have very different values.", "The cut breaks 5.5 Ba–N (2.73 Å) bonds per nm², for the two new faces together.", "The slab is bare and stoichiometric. A learned potential (PET-OMat) chose its cut and starting positions, from which r²SCAN relaxed it. A reconstruction may have been missed, and no other thickness was tried."], "caution": "Some of these results are doubtful; see the notes after them.", "values": {"surface_energy_J_per_m2": 0.65, "work_function_eV": 2.4, "tensile_surface_stress_averaged_over_directions_N_per_m": -0.1, "outer_atoms_move_out_from_slab_middle_A": {"N": -1.01}}, "structure": {"cell": {"a": 7.904, "c": 41.942}, "sites": [["Ba", "36f", 0.0082, 0.4426, 0.2025], ["Ga", "12c", 0, 0, 0.1983], ["Ga", "18e", 0.8002, 0, 0.25], ["N", "6b", 0, 0, 0]], "relaxed_in": "r²SCAN", "starting_structure": "a calculated one from the Materials Project", "slab": {"atoms": 48, "thickness_A": 14.0, "surface_cell": {"a": 7.9, "b": 13.69, "gamma": 90.0}}}, "ground_state": {"method": "r²SCAN", "program": "dft", "energy_above_hull_meV_per_atom": 0, "magnetic_order": "none"}, "notes_on_the_results": {"notes": ["Relaxing moves N atoms by up to 1.0 Å, so the values are of a face that has rearranged, and may no longer end as it was cut."]}, "run_times": {"this_property": ["The learned potential PET-OMat, first guess at the structure, which DFT may not use (24 atoms): 8 s on 4 vCPUs (AMD EPYC).", "The learned potential PET-OMat, screening and relaxations of candidate slabs, 3 runs (at most 112 atoms): from 79 s (1 face) to 6.0 min (12 faces) on 16 vCPUs, summing to 9.6 min.", "r²SCAN relaxation in a fixed cell, 5 runs (cell with vacuum): from 47 s (48 atoms, 15 k-points, 6 steps) to 6.6 min (96 atoms, 9 k-points, 17 steps) on 16 vCPUs, summing to 15 min.", "r²SCAN single point, 9 runs: from 61 s (48 atoms, 28 k-points, cell with vacuum) to 7.0 min (96 atoms, 16 k-points, cell with vacuum) on 16 vCPUs, summing to 24 min.", "Together these used 13 vCPU-hours.", "These runs were for 5 cuts of its faces together."]}}